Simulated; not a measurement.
{"formula": "NbOF3", "space_group": "Cmcm", "property": "point defect", "of": {"defect": "O on F's site", "site": ["F", "4b", 0, 0.5, 0]}, "method": {"name": "r²SCAN+rVV10 supercell at one k-point, searched from several starting structures in PBEsol, corrected for its size, and set against HSE06's band edges", "program": "VASP 6.6.1, with our DFT code for the band edges and the permittivity, and pydefect 0.10.1 for the correction"}, "notes": ["Charges from +3 to −1 were calculated, in a supercell of 80 atoms whose images lie 11.1 Å apart. There, at one mean-value k-point, away from Γ, VASP relaxed 24 defect structures with PBEsol, and then, with r²SCAN+rVV10, the best at each charge that the defect held. A relaxation stops, often at its first step in the second functional, once it is predicted to gain under 4 meV more in the first or 8 meV in the second, and that gain is counted. One that runs out of steps may have up to 50 meV left. The size correction (after Kumagai and Oba) uses a static permittivity of 5 to 161 by axis. Of two sites it is on the one that is lowest at a charge of −1, by 0.91 eV in PBEsol. Its other charges were started only there, and on another site its levels may differ.", "The remaining notes are on the crystal's structure and ground state.", "In a wide-gap oxide of Ti, V, Nb, Ta, Mo or W, the gap in r²SCAN+rVV10 is typically 0 to 15% below the measured edge of absorption, by our tests."], "caution": "Some of these results are doubtful; see the notes after them.", "structure": {"cell": {"a": 8.184, "b": 5.575, "c": 5.615}, "sites": [["Nb", "4c", 0, 0.2236, 0.25], ["O", "4a", 0, 0, 0], ["F", "4b", 0, 0.5, 0], ["F", "8g", 0.224, 0.2902, 0.25]], "relaxed_in": "r²SCAN+rVV10", "starting_structure": "a calculated one from the Open Quantum Materials Database"}, "values": {"stable_charges": null, "transition_levels": null, "formation_energy_with_fermi_level_at_valence_band_top_eV": null, "formation_energy_with_fermi_level_in_mid_gap_eV": null}, "ground_state": {"method": "r²SCAN+rVV10", "program": "our DFT code", "energy_above_hull_meV_per_atom": 0, "magnetic_order": "none"}, "notes_on_the_results": {"notes": ["The band edges are HSE06's, by our DFT code, 4.0 eV apart. Aligned by the mean electrostatic potential, HSE06's valence-band top lies 0.71 eV below r²SCAN+rVV10's, and its conduction-band bottom 0.36 eV above r²SCAN+rVV10's, whose gap is 2.98 eV with the supercell's settings. Unless it is said below, a deep level stays put while those edges move, so its depth changes by that edge's shift.", "The defect's levels aren't settled, since at a charge of +2 a run didn't finish or didn't settle.", "The study goes on without counting those runs of the defect, so none of the numbers below is settled. As the Fermi level rises through the gap, the defect's charge goes from +3 to 0, then −1. (+3/0) lies 1.53 eV above the valence-band top and 2.51 eV below the conduction-band bottom. It takes more than one electron at once (negative U), and there the charge +2 lies 0.81 eV higher and +1 lies 0.54 eV higher. (0/−1) lies 1.54 eV above the valence-band top and 2.50 eV below the conduction-band bottom. A missing state could only deepen the acceptor level.", "At a charge of −1, it has 2 Nb at 1.92 Å, where F had 2 Nb at 2.08 Å. At a charge of 0, with one unpaired electron and 75% of the atoms' spin on one O, it has 2 Nb at 2.07 Å and 2 F at 2.50 Å, where F had 2 Nb at 2.08 Å and 2 F at 2.59 Å. At a charge of +3, it has 1 O at 1.35 Å, 1 F at 1.52 Å and 1 Nb at 2.21 Å, where F had 2 Nb at 2.08 Å (of which 1 Nb is now 3.38 Å away), and lies 1.5 Å off the site, and one F atom has moved 1.3 Å towards the defect's site.", "Formation energy, not settled: 1.64 eV with the Fermi level in mid-gap (−2.46 eV at the valence-band top and −0.38 eV at the conduction-band bottom), under the conditions of growth that favour the defect most, with chemical potentials, counted from the elements at 0 K, of −1.10 eV for O and −2.55 eV for F, in equilibrium with O₂ gas at 1000 K and 1 bar and solid NbO₂F from our own calculations. Under the conditions that favour it least, it costs 1.54 eV more. Where the energy is below zero, the defect would form until it had moved the Fermi level.", "At a charge of 0 the defect can capture an electron from the conduction-band bottom, which frees 2.50 eV. Its luminescence isn't settled, since its levels aren't, so these numbers are only for information. The atoms then move, by 3.5 amu^½ Å in mass-weighted distance, and give 2.01 eV to phonons, so the emission peaks at 0.49 eV. Of that relaxation, 0.57 eV is the correction for the cell's size, mostly for the ions' polarisation beyond it. The motion and its forces are only those within the cell. By the forces that set off that motion, the phonons' mean energy is 53 meV, and so the Huang–Rhys factor is 38. That makes the band 0.77 eV wide at half its height in the cold, and 0.87 eV at 300 K. The two states' parabolas cross 0.03 eV up, which is the classical barrier to capture without light. Any error in HSE06's gap passes into these energies.", "At a charge of +2 at least one starting structure didn't settle, or rearranged the whole cell, and is left out.", "No charge more positive than +3 was calculated, though it may reach one, so a level may be missing, and the formation energy too high. Only the nearest neighbours are listed, so longer bonds may be left out."], "on_the_method": {"known_error": "This sort of defect wasn't checked systematically, but donors' levels deeper than 0.1 eV were 0.4 eV from measured ones on average, and anion vacancies' 0.6 eV; formation energies were 0.5 eV off for Schottky and Frenkel pairs, nearly all in halides, and a like calculation of neutral oxygen vacancies was 0.8 eV off."}}, "run_times": {"this_property": ["Our DFT code, r²SCAN single point, 2 runs (10 atoms): 5 s (72 k-points) and 8 s (300 k-points) on 4 vCPUs (AMD EPYC).", "Our DFT code, r²SCAN single point with band energies, 2 runs (10 atoms, 72 k-points): 7 s (bands at 4 k-points) and 9 s (bands at 92 k-points) on 4 vCPUs (AMD EPYC).", "Our DFT code, HSE06 single point (10 atoms, 48 k-points): 16 s on 16 vCPUs (AMD EPYC).", "Our DFT code, r²SCAN single point with band energies (10 atoms, 180 k-points, bands at 4 k-points): 6 s on 4 vCPUs (AMD EPYC).", "Our DFT code, r²SCAN DFPT Γ-point phonons, permittivity and Born charges with their ground state (10 atoms, 72 k-points, further k-points of its own for the field's response): 31 s on 16 vCPUs (AMD EPYC).", "pydefect, finite-size charge corrections, 28 runs: 2 to 4 s each on 4 vCPUs, summing to 64 s.", "Its runs, timed or not, include those on the perfect crystal, and any on an element, but not those behind its hull of competing phases."]}}